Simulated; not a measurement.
{"material": "amorphous SiO₂/largely crystalline HfO₂ with an oxide layer of 75% Pm and 25% Eu", "family": "dipole layers between amorphous silica and largely crystalline hafnia", "design": {"dopant": "Eu", "codopant": "Pm", "share": 75}, "added_cations_1e14_per_cm2": {"Eu": 1.81, "Pm": 5.44}, "method": "Learned potentials made this structure. NEP89 quenched the two films, and PET-MAD relaxed them, and then, with every mass set to 25 u, melted the middle of the stack at 5000 K, held it at 3200 K for 4.5 ps, cooled it to 1400 K in 9 ps and then to 100 K, and relaxed it. r²SCAN in VASP at 420 eV (PAW, Γ point, dipole correction) then relaxed it for up to 12 steps, towards 0.12 eV/Å. Atoms tagged 0 stayed where the potentials put them, and those tagged 2 moved as one body. A threshold shift is the vacuum step of a blank, which is the same stack with a layer of HfO₂, less this stack's. The learned potential is poor for open 4f shells, so it melted Y in place of Eu, and only the DFT relaxation tells the two apart. There Eu is trivalent, with its 4f electrons held in the core, so their levels are left out of the gap. The learned potential is poor for open 4f shells, so it melted La in place of Pm, and only the DFT relaxation tells the two apart. There Pm is trivalent, with its 4f electrons held in the core, so their levels are left out of the gap. Our DFT code has no PAW file of Eu, Gd or Yb with 4f in the core, so VASP calculated these cells. The undoped ones are our DFT code's.", "check_against_measurements": "This method missed its check: for six elements, differences between mean shifts were 0.32 V off, where 0.25 was allowed and predicting no change gives 0.44. That supports a large change's direction, and not its size. The other quantities are unchecked. No measured shift was compared for Eu. No measured shift was compared for Pm.", "limits": "There is no silicon channel, gate metal or fixed charge, and the layer was put at the interface by hand. The potentials have no explicit long-range electrostatics. PET-MAD's energies favour large dipoles more than r²SCAN's do, so it probably exaggerates differences between layers. The slab's free faces can set its gap. The melt's height is fixed by an assumed volume for each oxide, which the added thickness mostly repeats.", "note": "This is one small glass. Its step scatters from glass to glass by 0.6 to 1.2 V, depending on the layer, so only the mean of many is a prediction. A state's shares are of its weight inside VASP's PAW spheres, and another division would give other shares.", "caution": "Some of these results are doubtful; see the notes after them.", "zero_of_the_shifts": "The blank only adds HfO₂ to HfO₂, which should shift nothing, yet its vacuum step lies 0.26 ± 0.05 V from that of the stack with no layer, for an unknown cause. So the zero of these shifts is unsure by about that much, and those from the blank were mostly more negative than the measured ones.", "threshold_shift_of_all_cells_V": {"mean": -0.5, "standard_error": 0.063, "cells": 128, "mean_from_the_stack_with_no_layer": -0.236}, "r2SCAN": {"vacuum_step_hafnia_less_silica_eV": -0.07, "slab_gap_eV": 3.735, "highest_filled_state_shares": {"O": 0.94, "Si": 0.0, "Hf": 0.06, "Pm": 0.0, "Eu": 0.0}, "lowest_empty_state_shares": {"O": 0.21, "Si": 0.0, "Hf": 0.69, "Pm": 0.08, "Eu": 0.03}, "threshold_shift_V": -0.697, "largest_force_left_eV_per_angstrom": 0.079, "dopants": {"Eu": {"effective_coordination_number": 4.9, "oxygen_bond_angstrom": 2.265, "share_of_its_oxygens_on_Si": 0.4, "share_of_its_oxygens_on_Hf": 0.6}, "Pm": {"effective_coordination_number": 5.21, "oxygen_bond_angstrom": 2.344, "share_of_its_oxygens_on_Si": 0.46, "share_of_its_oxygens_on_Hf": 0.54}}, "Si_O_Si_bridges": 42, "oxygens_on_one_Si": 12, "O_O_bonds": 0}, "structure_from_the_learned_potentials": {"cell_angstrom": [10.5, 10.5, 30.0], "elements": "O Si Si O O Si Si O O Si O O O O O O Si Si O O O O O Si O O O O O Si O O Si Si Si O O O O O Si O Si O O Si O Si O O O O O O Si Si Si O Si O Si O O O O O Si Si Si O O O O O Hf O O O O O Hf O Hf O Hf O O O O Hf O O O O O Hf O Hf Hf O Hf O O Hf Hf O O O O Hf O O Hf O O Hf Hf O Hf Hf O Hf Hf O O O Hf O O O O Hf O Hf O O Hf Hf O O O O O O Pm Eu Pm O O Eu O O Pm O Pm Pm O O O Pm O O O O", "tags": "10001001011011011111001100001111101001110010110010011001110010110010011122221221212122121122222112222121121211221221121211111121211221122211111111111111111111111111", "positions_angstrom": [[1.731, 2.3, 11.088], [0.858, 0.258, 6.841], [0.683, 7.931, 6.493], [0.767, 7.976, 8.123], [4.75, 2.413, 11.982], [5.648, 7.048, 6.747], [1.409, 3.101, 6.906], [4.423, 5.632, 12.519], [6.904, 7.275, 5.695], [4.957, 5.295, 16.617], [0.373, 7.901, 12.097], [8.52, 2.298, 8.368], [6.168, 5.048, 15.535], [4.68, 10.438, 11.276], [2.857, 6.079, 8.212], [2.055, 9.937, 12.57], [2.75, 5.848, 12.569], [4.902, 1.475, 10.705], [8.482, 7.738, 11.285], [2.053, 8.676, 10.276], [10.346, 3.455, 6.648], [1.143, 9.414, 5.959], [9.985, 2.97, 13.266], [9.665, 8.794, 11.54], [4.306, 6.373, 6.091], [8.108, 4.556, 7.147], [7.948, 8.412, 7.78], [8.141, 2.042, 5.895], [6.859, 10.081, 12.482], [7.595, 2.563, 9.699], [9.08, 5.133, 11.972], [2.2, 5.824, 11.007], [5.286, 6.537, 11.477], [8.178, 8.204, 6.159], [5.946, 9.447, 11.317], [1.36, 10.481, 8.363], [1.685, 6.778, 5.965], [3.779, 1.6, 9.546], [6.518, 9.261, 9.819], [2.759, 7.488, 12.823], [8.206, 0.493, 6.449], [6.148, 6.028, 7.895], [7.972, 9.643, 13.626], [6.993, 0.261, 7.543], [2.296, 4.782, 13.643], [1.871, 8.5, 11.895], [1.627, 2.932, 8.493], [8.802, 3.104, 6.972], [10.093, 9.517, 10.143], [5.395, 8.51, 7.477], [6.852, 3.969, 9.398], [7.851, 0.051, 14.919], [4.551, 6.472, 10.062], [9.749, 0.4, 6.963], [2.838, 5.842, 6.618], [2.577, 2.683, 9.784], [8.257, 6.164, 11.012], [6.74, 5.876, 11.508], [6.639, 9.308, 8.212], [1.596, 1.596, 6.273], [8.735, 3.528, 12.421], [2.412, 4.269, 6.333], [5.384, 8.067, 11.951], [6.409, 1.52, 10.044], [9.667, 7.594, 5.969], [8.064, 9.692, 5.454], [3.211, 5.609, 9.716], [0.899, 9.18, 9.214], [7.376, 5.182, 8.464], [8.432, 5.963, 9.423], [8.538, 2.701, 11.023], [3.496, 4.043, 9.806], [4.617, 6.633, 22.735], [4.287, 8.383, 24.546], [3.138, 10.133, 24.12], [7.096, 4.883, 24.499], [0.964, 3.69, 18.048], [9.54, 8.386, 24.543], [7.138, 10.137, 22.54], [8.951, 4.233, 16.06], [0.474, 1.384, 23.013], [2.54, 3.728, 19.941], [5.731, 4.883, 23.021], [9.416, 8.435, 18.71], [3.141, 3.133, 24.117], [1.843, 4.889, 24.496], [8.178, 7.026, 16.701], [7.144, 6.627, 22.538], [0.124, 9.186, 16.165], [9.947, 10.116, 19.891], [4.614, 3.133, 22.727], [4.613, 10.136, 22.735], [9.865, 6.637, 22.73], [1.842, 1.384, 24.486], [9.539, 4.889, 24.546], [10.236, 7.399, 16.91], [9.908, 5.911, 18.558], [8.394, 6.634, 24.123], [5.729, 1.386, 23.025], [9.537, 1.379, 24.541], [8.392, 3.134, 24.128], [7.926, 2.88, 18.316], [1.889, 3.137, 22.534], [3.382, 9.802, 20.832], [6.803, 1.589, 19.252], [7.144, 3.134, 22.542], [5.663, 1.515, 20.926], [9.865, 3.138, 22.738], [3.363, 6.356, 19.295], [1.227, 0.296, 16.374], [9.859, 10.134, 22.725], [7.098, 8.383, 24.492], [4.295, 3.082, 20.59], [1.889, 10.131, 22.533], [1.893, 6.633, 22.533], [1.504, 2.037, 19.227], [9.411, 6.843, 20.298], [4.283, 1.388, 24.546], [4.449, 1.966, 17.039], [3.141, 6.632, 24.121], [5.31, 4.815, 20.865], [3.291, 7.932, 17.652], [5.289, 6.63, 19.859], [2.601, 9.1, 19.248], [2.157, 1.061, 14.588], [7.46, 3.584, 13.425], [0.48, 4.888, 23.019], [5.694, 5.418, 18.066], [1.846, 8.386, 24.49], [5.235, 8.088, 18.279], [1.561, 6.787, 17.589], [8.392, 10.133, 24.122], [7.095, 1.388, 24.501], [1.499, 5.325, 19.148], [10.45, 6.255, 15.291], [4.285, 4.879, 24.54], [0.478, 8.387, 23.015], [5.727, 8.385, 23.021], [0.381, 0.48, 18.324], [0.355, 1.273, 20.754], [8.043, 0.03, 19.526], [0.306, 5.362, 20.776], [4.945, 8.446, 20.893], [0.039, 8.438, 20.92], [5.003, 3.57, 13.863], [0.886, 1.336, 12.771], [7.24, 8.913, 17.692], [7.481, 6.606, 19.708], [10.474, 1.779, 15.847], [7.908, 5.057, 17.91], [7.839, 8.102, 13.956], [3.03, 9.459, 16.252], [0.82, 4.133, 15.618], [6.066, 0.692, 17.618], [8.211, 5.954, 14.521], [3.871, 10.148, 14.167], [3.143, 1.215, 20.284], [2.624, 1.462, 17.532], [5.099, 2.8, 18.769], [8.261, 2.103, 15.887], [4.028, 6.557, 16.295], [9.364, 9.952, 12.668], [4.964, 1.546, 15.143], [4.078, 3.885, 16.4]]}, "structure_after_r2SCAN": {"cell_angstrom": [10.5, 10.5, 30.0], "elements": "O Si Si O O Si Si O O Si O O O O O O Si Si O O O O O Si O O O O O Si O O Si Si Si O O O O O Si O Si O O Si O Si O O O O O O Si Si Si O Si O Si O O O O O Si Si Si O O O O O Hf O O O O O Hf O Hf O Hf O O O O Hf O O O O O Hf O Hf Hf O Hf O O Hf Hf O O O O Hf O O Hf O O Hf Hf O Hf Hf O Hf Hf O O O Hf O O O O Hf O Hf O O Hf Hf O O O O O O Pm Eu Pm O O Eu O O Pm O Pm Pm O O O Pm O O O O", "tags": "10001001011011011111001100001111101001110010110010011001110010110010011122221221212122121122222112222121121211221221121211111121211221122211111111111111111111111111", "positions_angstrom": [[1.76, 2.453, 11.062], [0.858, 0.258, 6.841], [0.683, 7.931, 6.493], [0.767, 7.976, 8.123], [4.744, 2.343, 12.1], [5.648, 7.048, 6.747], [1.409, 3.101, 6.906], [4.395, 5.754, 12.418], [6.904, 7.275, 5.695], [5.409, 5.922, 16.17], [0.309, 8.227, 12.212], [8.52, 2.298, 8.368], [6.447, 5.792, 14.909], [4.645, 10.47, 11.168], [2.857, 6.079, 8.212], [2.169, 10.138, 12.619], [2.724, 5.979, 12.504], [4.924, 1.547, 10.724], [8.467, 7.869, 11.248], [1.999, 8.766, 10.345], [10.346, 3.455, 6.648], [1.143, 9.414, 5.959], [10.063, 3.306, 13.24], [9.61, 8.992, 11.473], [4.306, 6.373, 6.091], [8.108, 4.556, 7.147], [7.948, 8.412, 7.78], [8.141, 2.042, 5.895], [6.733, 10.356, 12.495], [7.645, 2.6, 9.725], [9.088, 5.35, 11.928], [2.156, 5.908, 10.952], [5.283, 6.684, 11.43], [8.178, 8.204, 6.159], [5.961, 9.552, 11.307], [1.36, 10.481, 8.363], [1.685, 6.778, 5.965], [3.843, 1.735, 9.541], [6.557, 9.308, 9.822], [2.711, 7.586, 12.778], [8.206, 0.493, 6.449], [6.148, 6.028, 7.895], [8.036, 10.069, 13.495], [6.993, 0.261, 7.543], [2.311, 4.887, 13.55], [1.86, 8.709, 11.99], [1.627, 2.932, 8.493], [8.802, 3.104, 6.972], [10.026, 9.523, 10.003], [5.395, 8.51, 7.477], [6.852, 3.969, 9.398], [8.12, 0.53, 14.739], [4.51, 6.657, 10.031], [9.749, 0.4, 6.963], [2.838, 5.842, 6.618], [2.617, 2.792, 9.771], [8.234, 6.313, 10.936], [6.716, 5.969, 11.387], [6.639, 9.308, 8.212], [1.596, 1.596, 6.273], [8.81, 3.74, 12.359], [2.412, 4.269, 6.333], [5.474, 8.173, 11.98], [6.465, 1.572, 10.132], [9.667, 7.594, 5.969], [8.064, 9.692, 5.454], [3.217, 5.707, 9.72], [0.899, 9.18, 9.214], [7.376, 5.182, 8.464], [8.436, 6.014, 9.371], [8.64, 2.856, 10.99], [3.544, 4.146, 9.807], [5.233, 7.412, 22.246], [4.902, 9.161, 24.057], [3.754, 10.912, 23.631], [7.711, 5.662, 24.011], [1.397, 4.382, 17.669], [10.156, 9.164, 24.054], [7.754, 10.915, 22.052], [9.174, 4.75, 15.727], [1.09, 2.162, 22.525], [3.144, 4.456, 19.401], [6.347, 5.661, 22.533], [9.987, 9.105, 18.332], [3.757, 3.911, 23.629], [2.459, 5.667, 24.007], [8.645, 7.616, 16.38], [7.76, 7.406, 22.05], [0.56, 9.767, 15.727], [10.496, 10.825, 19.552], [5.23, 3.912, 22.238], [5.228, 10.914, 22.247], [10.481, 7.415, 22.242], [2.458, 2.162, 23.997], [10.155, 5.667, 24.058], [10.695, 7.995, 16.519], [10.395, 6.572, 18.212], [9.01, 7.412, 23.634], [6.345, 2.164, 22.536], [10.153, 2.158, 24.053], [9.008, 3.913, 23.64], [8.518, 3.341, 17.915], [2.505, 3.916, 22.045], [3.996, 10.598, 20.379], [7.351, 2.138, 18.871], [7.76, 3.912, 22.053], [6.182, 2.223, 20.493], [10.481, 3.916, 22.249], [3.868, 7.083, 18.928], [1.675, 0.838, 16.091], [10.474, 10.912, 22.236], [7.714, 9.162, 24.003], [4.881, 3.846, 20.116], [2.505, 10.909, 22.044], [2.509, 7.411, 22.045], [2.032, 2.769, 18.816], [9.938, 7.605, 19.888], [4.899, 2.166, 24.057], [4.942, 2.506, 16.761], [3.757, 7.411, 23.632], [5.924, 5.557, 20.381], [3.777, 8.59, 17.247], [5.782, 7.388, 19.421], [3.226, 9.859, 18.826], [2.474, 1.674, 14.328], [7.541, 3.685, 13.346], [1.096, 5.666, 22.53], [6.196, 6.079, 17.592], [2.461, 9.164, 24.002], [5.732, 8.718, 17.807], [2.002, 7.573, 17.307], [9.008, 10.911, 23.633], [7.711, 2.166, 24.012], [2.024, 6.047, 18.739], [10.829, 6.699, 15.031], [4.901, 5.658, 24.052], [1.094, 9.165, 22.526], [6.343, 9.163, 22.533], [0.939, 1.112, 18.002], [0.897, 2.03, 20.334], [8.582, 0.611, 19.177], [0.884, 6.096, 20.364], [5.556, 9.225, 20.419], [0.649, 9.152, 20.473], [5.322, 3.949, 13.694], [0.9, 1.567, 12.802], [7.794, 9.452, 17.475], [7.974, 7.494, 19.255], [10.749, 2.199, 15.557], [8.401, 5.6, 17.68], [8.015, 8.536, 13.815], [3.46, 10.098, 15.883], [0.97, 4.497, 15.374], [6.588, 1.226, 17.291], [8.595, 6.489, 14.324], [4.175, 10.889, 13.786], [3.708, 1.988, 19.811], [3.063, 2.16, 17.119], [5.739, 3.46, 18.346], [8.573, 2.587, 15.584], [4.337, 7.094, 15.978], [9.277, 10.328, 12.367], [5.388, 2.029, 14.902], [4.69, 4.398, 16.013]]}, "notes_on_the_results": {"known_limit": "Where our DFT code holds a lanthanide's 4f shell in the core, it uses pslibrary's PAW files with an added f projector. That projector was set by agreement with VASP, so a repeat in VASP isn't wholly independent. "}, "run_times": ["melt and quench of 2 cells with the learned potential PET-MAD, 64 runs (164 atoms): 1,916 to 7,999 s each on 4 vCPUs (AMD EPYC, Intel Xeon).", "r²SCAN relaxation in VASP, 128 runs (164 atoms): 861 to 7,116 s each on 16 vCPUs (AMD EPYC, Intel Xeon).", "HSE06 single point in VASP, 4 runs (164 atoms): 1,146 to 2,007 s each on 16 vCPUs (AMD EPYC)."]}